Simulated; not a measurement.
{"formula": "K2LiRhH6", "space_group": "P-3m1", "property": "band gap", "method": {"name": "HSE06, without phonons or spin–orbit coupling, but for the values that name the coupling", "program": "dft", "known_error": "In our tests on 13 compounds of Ru, Rh or Os without moments, to which it gave under 2.3 eV, HSE06's gap was always wider than the measured one, by 0.35 eV on average."}, "notes": ["If this gap lies between the filled and the empty d levels of Rh, excitations within that shell can absorb light far below it."], "values": {"band_gap_eV": 4.46, "gap_type": "direct", "valence_top_at": "L", "conduction_bottom_at": "L", "least_direct_gap_eV": 4.46, "band_gap_with_spin_orbit_eV": 4.37}, "structure": {"cell": {"a": 5.719, "c": 4.891}, "sites": [["K", "2d", "1/3", "2/3", 0.2824], ["Li", "1a", 0, 0, 0], ["Rh", "1b", 0, 0, 0.5], ["H", "6i", 0.1368, 0.8632, 0.6995]], "relaxed_in": "r²SCAN", "starting_structure": "a calculated one, made by putting other elements into a structure from the Materials Project or the Crystallography Open Database and relaxing it with the learned potential PET-OMat"}, "ground_state": {"method": "r²SCAN", "program": "dft", "energy_above_hull_meV_per_atom": 0, "band_gap_eV": 3.49, "magnetic_order": "none"}, "notes_on_the_results": {"notes": ["The gap with spin–orbit coupling is HSE06's, less the 0.09 eV that the coupling takes from the gap in r²SCAN on this structure."]}, "run_times": {"this_property": ["HSE06 single point (10 atoms, 48 k-points): 5 s on 16 vCPUs (AMD EPYC).", "r²SCAN+SOC single point with band energies (10 atoms, 80 k-points, with a search for the band edges over many further k-points): 7 s on 16 vCPUs (AMD EPYC).", "Together these used 3.2 vCPU-minutes.", "Of these, the runs added for a study of the band edges with spin–orbit coupling (methods run: r²SCAN+SOC) used 1.9 vCPU-minutes.", "A calculation may also rest on runs that weren't added for it."]}}